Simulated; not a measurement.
{"formula": "CdSnSBr2", "space_group": "Cmcm", "property": "electric field gradients and quadrupole couplings", "method": {"name": "r²SCAN+rVV10", "program": "dft", "known_error": "In our tests on 74 crystals, 83 quadrupole couplings of various elements lay typically 10% from the measured ones, and within 25% four times in five, though small ones can be far off."}, "notes": ["The gradients are for atoms at rest. Vzz is the tensor's principal value of largest size. A coupling is the size of eQVzz/h, for the isotope's tabulated quadrupole moment Q (Stone, IAEA, INDC(NDS)-0833, 2021).", "Spin–orbit coupling is left out, which can move the gradients at and beside Sn. In our tests it moved some heavy elements' by next to nothing, and Bi's in Bi₂Se₃ by over half.", "The remaining notes are on the crystal's structure and ground state.", "The gap in r²SCAN+rVV10 is typically 20 to 30% too narrow, by our tests."], "caution": "Some of these results are doubtful; see the notes after them.", "structure": {"cell": {"a": 4.044, "b": 13.857, "c": 9.66}, "sites": [["Cd", "4a", 0, 0, 0], ["Sn", "4c", 0, 0.3075, 0.25], ["S", "4c", 0, 0.9326, 0.25], ["Br", "8f", 0, 0.3612, 0.5533]], "relaxed_in": "r²SCAN+rVV10", "starting_structure": "a calculated one from the Open Quantum Materials Database"}, "values": {"sites": {"Cd": {"Vzz_1e21_V_per_m2": -10.1, "asymmetry": 0.03}, "Sn": {"Vzz_1e21_V_per_m2": 16.1, "asymmetry": 0.6}, "S": {"Vzz_1e21_V_per_m2": 1.28, "asymmetry": 0.35, "isotope": "33S", "quadrupole_coupling_size_MHz": 2.14, "highest_NQR_line_MHz": 1.09}, "Br": {"Vzz_1e21_V_per_m2": 1.42, "asymmetry": 0.94, "Vzz_axis": "at 46° to its shortest bond (to Cd)", "isotope": "79Br", "quadrupole_coupling_size_MHz": 10.6, "highest_NQR_line_MHz": 6.02}}}, "ground_state": {"method": "r²SCAN+rVV10", "program": "dft", "energy_above_hull_meV_per_atom": 0, "magnetic_order": "none"}, "notes_on_the_results": {"notes": ["By Löwdin's projections, Br's p orbital along the axis of Vzz holds 1.86 electrons, and the two across it 1.83 each on average. These counts move charge from anions to cations, so they compare only between sites with like neighbours, and to about 0.03 electron. In our tests an imbalance of under 0.2 electron followed the gradient poorly.", "Where the asymmetry is near 1, Vzz's sign and axis say little."]}, "run_times": {"this_property": ["r²SCAN+rVV10 single point with electric field gradients (10 atoms, 144 k-points): 37 s on 4 vCPUs (Intel Xeon).", "r²SCAN+rVV10 single point (10 atoms, 144 k-points): 17 s on 4 vCPUs (AMD EPYC).", "Together these used 3.6 vCPU-minutes."]}}